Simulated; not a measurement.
{"material": "amorphous Si₀.₈Hf₀.₂O₁.₇₁N₀.₁₉ on 3C-SiC", "family": "amorphous insulators on silicon, germanium and other cubic channels", "design": {"channel": "3C-SiC", "host": "Si", "guest": "Hf", "share": 0.2, "nitrogen": 0.1}, "what": "one periodic stack of amorphous Si₀.₈Hf₀.₂O₁.₇₁N₀.₁₉ and 3C-SiC(001), with two interfaces", "formula": "Hf6C60N8O68Si94", "method": "A stack is periodic, with two abrupt interfaces on 3C-SiC(001), and has no native oxide, interlayer, hydrogen or fixed charge. Both of the channel's faces end in Si. The insulator has just enough extra anions to take the electrons of the faces' cut bonds. The insulator was melted and quenched between the faces by the learned potential PET-MAD, with every mass set to 25 u, under restraints that keep the channel whole, its back bonds free of anions, the anions apart and the film unpolarised. Then r²SCAN relaxed it for up to about eight steps at one k-point, with the channel's inner planes held, and lined up the two sides by the potentials at their atoms. The insulator's edges are medians over 6 cells of the glass alone, which PET-MAD quenched and r²SCAN relaxed. They are from PBE0 with 1/ε∞ of exact exchange, in one snapshot of PET-MAD's zero-point and 300 K vibrations. The channel's edges are HSE06's at r²SCAN's lattice, with the valence edge raised as spin–orbit coupling raises r²SCAN's. The code is our DFT code, but for the channel's lattice and spin–orbit shift and the glass's ε∞, which are VASP's.", "check_against_measurements": {"summary": "This method failed its check, against internal photoemission from one group on 12 channels and photoemission from seven groups on silicon. Between channels, a change in the insulator's conduction edge over the channel's valence edge was 0.68 eV off (root mean square), where 0.5 was allowed and predicting no change gives 0.70. A change of insulator was 0.69 eV off for electrons, against 0.64, and 0.87 for holes, against 0.92. Without silica, both were about twice as far off as predicting no change. Against internal photoemission, the conduction edges of insulators other than silica lay 0.5 eV too low on silicon, on average, and 0.5 eV too high on germanium. Barriers for holes were 0.7 eV too high on average, and Al₂O₃'s and HfO₂'s on silicon 0.9 to 2.3 eV too high. Nine of the alloy channels weren't compared, SiGe among them. The channel's gap, which the barrier for electrons subtracts, is unchecked, as are the density, the permittivity and the bonds.", "properties": {}}, "caveats": ["The potential feels no long-range field, and it sets where the ions near the interface end up, and so the interface's dipole. Melting eight pairs again in r²SCAN moved their mean barriers by up to 0.7 eV, and the standard errors leave that out.", "A stack has a gap if r²SCAN gives it over 0.3 eV at its one k-point. The others are averaged in, and the mean is unsound if they are the majority.", "By our own rule, a cell is partly crystallised if its cations' strongest Bragg peak is over half a perfect crystal's. Glassy ones have 0.15 to 0.4 of it, and some lie between.", "The hybrid's gaps of these glasses can miss those of real films by about 2 eV either way. Silica's is 9.9 eV against a measured 8.9 (Afanas'ev and Stesmans, 2000)."], "against_photoemission": "This very pair wasn't compared. In the check's SiO₂ on 3C-SiC, the insulator's conduction edge over the channel's valence edge is within 0.1 eV of one group's measured value, and the barrier for holes is 1.09 eV above what follows from that group's gap of the insulator. Nitrogen moves the valence edge, and this design may miss by another amount.", "this_stack": {"electron_barrier_ev": 3.28, "hole_barrier_ev": 2.056, "r2scan_gap_at_one_k_point_ev": 1.415}, "mean_of_all_stacks": {"electron_barrier_ev": 3.14, "hole_barrier_ev": 2.196, "percent_with_a_gap": 80.0}, "partly_crystallised": false, "strongest_bragg_peak_of_the_cations": 0.214, "mean_atom_of_the_channel_faces": {"bonds_to_insulator_anions": 2.0, "bonds_to_insulator_cations": 0.0, "bonds_along_the_face": 0.0, "share_with_under_four_bonds": 0.0}, "largest_force_left_ev_angstrom": 0.091, "quench_ps": 13.8, "structure_from_learned_potential": {"lattice_angstrom": [[8.708, 4.354, 0.0], [-4.354, 8.708, 0.0], [0.0, 0.0, 31.537]], "sites_fractional": [["Si", 0.9659, 0.9931, 0.4189], ["Si", 0.3399, 0.1157, 0.4116], ["Si", 0.1982, 0.3999, 0.4159], ["Si", 0.4915, 0.4979, 0.4119], ["Si", 0.4056, 0.8039, 0.4134], ["Si", 0.6861, 0.8954, 0.4088], ["Si", 0.6173, 0.2034, 0.4085], ["Si", 0.9013, 0.3008, 0.4095], ["Si", 0.7738, 0.5924, 0.408], ["Si", 0.0635, 0.689, 0.4271], ["C", 0.2549, 0.2546, 0.38], ["C", 0.3536, 0.9546, 0.3797], ["C", 0.444, 0.6502, 0.379], ["C", 0.5504, 0.3519, 0.3777], ["C", 0.6518, 0.0497, 0.3759], ["C", 0.7392, 0.7475, 0.3761], ["C", 0.8452, 0.4462, 0.3768], ["C", 0.9534, 0.1452, 0.3805], ["C", 0.044, 0.8479, 0.387], ["C", 0.1405, 0.5518, 0.3847], ["Si", 0.1038, 0.1977, 0.3457], ["Si", 0.1964, 0.9002, 0.3482], ["Si", 0.292, 0.6009, 0.3468], ["Si", 0.4007, 0.3023, 0.3438], ["Si", 0.5002, 0.0004, 0.3433], ["Si", 0.5922, 0.6981, 0.3432], ["Si", 0.6978, 0.3991, 0.3429], ["Si", 0.8031, 0.0989, 0.3437], ["Si", 0.8982, 0.7987, 0.3462], ["Si", 0.9991, 0.5013, 0.3456], ["C", 0.15, 0.05, 0.3106], ["C", 0.45, 0.15, 0.3106], ["C", 0.35, 0.45, 0.3106], ["C", 0.65, 0.55, 0.3106], ["C", 0.55, 0.85, 0.3106], ["C", 0.85, 0.95, 0.3106], ["C", 0.75, 0.25, 0.3106], ["C", 0.05, 0.35, 0.3106], ["C", 0.95, 0.65, 0.3106], ["C", 0.25, 0.75, 0.3106], ["Si", 0.0, 0.0, 0.2761], ["Si", 0.3, 0.1, 0.2761], ["Si", 0.2, 0.4, 0.2761], ["Si", 0.5, 0.5, 0.2761], ["Si", 0.4, 0.8, 0.2761], ["Si", 0.7, 0.9, 0.2761], ["Si", 0.6, 0.2, 0.2761], ["Si", 0.9, 0.3, 0.2761], ["Si", 0.8, 0.6, 0.2761], ["Si", 0.1, 0.7, 0.2761], ["C", 0.25, 0.25, 0.2416], ["C", 0.35, 0.95, 0.2416], ["C", 0.45, 0.65, 0.2416], ["C", 0.55, 0.35, 0.2416], ["C", 0.65, 0.05, 0.2416], ["C", 0.75, 0.75, 0.2416], ["C", 0.85, 0.45, 0.2416], ["C", 0.95, 0.15, 0.2416], ["C", 0.05, 0.85, 0.2416], ["C", 0.15, 0.55, 0.2416], ["Si", 0.1, 0.2, 0.2071], ["Si", 0.2, 0.9, 0.2071], ["Si", 0.3, 0.6, 0.2071], ["Si", 0.4, 0.3, 0.2071], ["Si", 0.5, 1.0, 0.2071], ["Si", 0.6, 0.7, 0.2071], ["Si", 0.7, 0.4, 0.2071], ["Si", 0.8, 0.1, 0.2071], ["Si", 0.9, 0.8, 0.2071], ["Si", 1.0, 0.5, 0.2071], ["C", 0.15, 0.05, 0.1726], ["C", 0.45, 0.15, 0.1726], ["C", 0.35, 0.45, 0.1726], ["C", 0.65, 0.55, 0.1726], ["C", 0.55, 0.85, 0.1726], ["C", 0.85, 0.95, 0.1726], ["C", 0.75, 0.25, 0.1726], ["C", 0.05, 0.35, 0.1726], ["C", 0.95, 0.65, 0.1726], ["C", 0.25, 0.75, 0.1726], ["Si", 0.0, 0.0, 0.1381], ["Si", 0.3, 0.1, 0.1381], ["Si", 0.2, 0.4, 0.1381], ["Si", 0.5, 0.5, 0.1381], ["Si", 0.4, 0.8, 0.1381], ["Si", 0.7, 0.9, 0.1381], ["Si", 0.6, 0.2, 0.1381], ["Si", 0.9, 0.3, 0.1381], ["Si", 0.8, 0.6, 0.1381], ["Si", 0.1, 0.7, 0.1381], ["C", 0.25, 0.25, 0.1035], ["C", 0.35, 0.95, 0.1035], ["C", 0.45, 0.65, 0.1035], ["C", 0.55, 0.35, 0.1035], ["C", 0.65, 0.05, 0.1035], ["C", 0.75, 0.75, 0.1035], ["C", 0.85, 0.45, 0.1035], ["C", 0.95, 0.15, 0.1035], ["C", 0.05, 0.85, 0.1035], ["C", 0.15, 0.55, 0.1035], ["Si", 0.1006, 0.2008, 0.0653], ["Si", 0.2029, 0.8985, 0.0689], ["Si", 0.2991, 0.5966, 0.0701], ["Si", 0.3957, 0.2984, 0.0682], ["Si", 0.5004, 0.9976, 0.0696], ["Si", 0.6, 0.6993, 0.0699], ["Si", 0.6981, 0.4035, 0.0697], ["Si", 0.8012, 0.1051, 0.0677], ["Si", 0.9006, 0.8033, 0.0692], ["Si", 0.9973, 0.4995, 0.0681], ["C", 0.1619, 0.0479, 0.0307], ["C", 0.4482, 0.1415, 0.0338], ["C", 0.3442, 0.4489, 0.0348], ["C", 0.6465, 0.551, 0.0349], ["C", 0.5524, 0.849, 0.0346], ["C", 0.8557, 0.9592, 0.0312], ["C", 0.744, 0.2574, 0.0333], ["C", 0.0402, 0.3488, 0.029], ["C", 0.9452, 0.6535, 0.0364], ["C", 0.2504, 0.7452, 0.0373], ["Si", 0.0221, 0.9831, 0.9967], ["Si", 0.3239, 0.0626, 0.9936], ["Si", 0.1867, 0.4303, 0.9962], ["Si", 0.4951, 0.4975, 0.0016], ["Si", 0.4009, 0.7774, 0.0031], ["Si", 0.703, 0.8972, 0.0014], ["Si", 0.5896, 0.209, 0.0025], ["Si", 0.8743, 0.3277, 0.9942], ["Si", 0.7955, 0.6132, 0.0023], ["Si", 0.0993, 0.6947, 0.0017], ["O", 0.5276, 0.4507, 0.509], ["O", 0.6311, 0.4557, 0.8338], ["Si", 0.3024, 0.5208, 0.6418], ["Si", 0.372, 0.4865, 0.4985], ["O", 0.1082, 0.8019, 0.6514], ["Si", 0.8256, 0.2491, 0.7503], ["O", 0.4052, 0.3354, 0.891], ["O", 0.4999, 0.0973, 0.72], ["O", 0.1615, 0.521, 0.6132], ["O", 0.762, 0.0908, 0.6921], ["O", 0.7265, 0.4533, 0.6772], ["O", 0.6127, 0.9241, 0.6618], ["O", 0.408, 0.4048, 0.6268], ["N", 0.3478, 0.4507, 0.4445], ["Si", 0.3352, 0.5207, 0.7322], ["O", 0.6482, 0.1734, 0.8912], ["O", 0.4851, 0.156, 0.4357], ["O", 0.2516, 0.9157, 0.5094], ["O", 0.3531, 0.9072, 0.9752], ["O", 0.9677, 0.5787, 0.6825], ["Si", 0.0616, 0.3941, 0.6009], ["Hf", 0.0442, 0.807, 0.831], ["O", 0.237, 0.3262, 0.9592], ["Si", 0.1704, 0.0408, 0.4901], ["Si", 0.0011, 0.1401, 0.8202], ["O", 0.4808, 0.4609, 0.7155], ["N", 0.4175, 0.2027, 0.8014], ["O", 0.1532, 0.1586, 0.5263], ["Si", 0.6424, 0.4586, 0.722], ["O", 0.6736, 0.3106, 0.7445], ["Si", 0.989, 0.0127, 0.907], ["O", 0.6967, 0.5837, 0.7505], ["O", 0.5107, 0.7393, 0.8114], ["O", 0.2522, 0.1663, 0.7433], ["O", 0.8248, 0.9845, 0.9166], ["Si", 0.7906, 0.9908, 0.5669], ["Si", 0.3847, 0.2911, 0.9397], ["O", 0.2679, 0.3905, 0.5258], ["O", 0.649, 0.0598, 0.9724], ["O", 0.3729, 0.6652, 0.6307], ["Si", 0.5146, 0.3072, 0.6031], ["O", 0.0552, 0.8745, 0.8885], ["Si", 0.965, 0.7166, 0.6534], ["Hf", 0.5425, 0.2834, 0.849], ["O", 0.6228, 0.9934, 0.5653], ["N", 0.5259, 0.3451, 0.9712], ["Si", 0.6724, 0.4549, 0.5337], ["O", 0.04, 0.3418, 0.4416], ["Si", 0.8932, 0.4321, 0.6783], ["O", 0.9277, 0.3304, 0.7184], ["O", 0.1522, 0.7396, 0.5546], ["O", 0.3533, 0.6782, 0.7453], ["Si", 0.2242, 0.7488, 0.5016], ["Si", 0.7414, 0.121, 0.9292], ["Si", 0.5916, 0.0838, 0.6791], ["O", 0.1251, 0.2523, 0.8128], ["Si", 0.2591, 0.2721, 0.7844], ["N", 0.0748, 0.6925, 0.4819], ["Hf", 0.9353, 0.6876, 0.5414], ["O", 0.3739, 0.1267, 0.9474], ["O", 0.7465, 0.7553, 0.9761], ["O", 0.5507, 0.8513, 0.4363], ["O", 0.9202, 0.6786, 0.6055], ["O", 0.0181, 0.0366, 0.4682], ["O", 0.8166, 0.9419, 0.4369], ["O", 0.0481, 0.8326, 0.9771], ["O", 0.2811, 0.7696, 0.4447], ["O", 0.6365, 0.5463, 0.4349], ["O", 0.1687, 0.2669, 0.5963], ["Hf", 0.6828, 0.6328, 0.8102], ["O", 0.3531, 0.6454, 0.5118], ["O", 0.3725, 0.9307, 0.7718], ["O", 0.2293, 0.7429, 0.8151], ["O", 0.9939, 0.4179, 0.5538], ["O", 0.7611, 0.2449, 0.4338], ["O", 0.9449, 0.3589, 0.6351], ["O", 0.8602, 0.8161, 0.6803], ["O", 0.8357, 0.4789, 0.974], ["O", 0.0434, 0.9849, 0.8044], ["O", 0.8651, 0.7104, 0.8226], ["O", 0.8586, 0.1313, 0.5489], ["O", 0.25, 0.1132, 0.453], ["Si", 0.3935, 0.0887, 0.7595], ["Si", 0.7805, 0.9456, 0.6624], ["N", 0.8568, 0.1857, 0.7955], ["O", 0.045, 0.07, 0.9525], ["O", 0.454, 0.6413, 0.9763], ["O", 0.8399, 0.9812, 0.6161], ["Si", 0.2657, 0.2519, 0.5547], ["Hf", 0.9408, 0.2667, 0.5143], ["Hf", 0.2469, 0.7985, 0.6071], ["O", 0.6392, 0.3907, 0.5809], ["O", 0.7705, 0.3548, 0.5059], ["O", 0.37, 0.9547, 0.5998], ["N", 0.1419, 0.5694, 0.9705], ["Si", 0.3661, 0.773, 0.7879], ["O", 0.7534, 0.597, 0.5344], ["O", 0.8387, 0.2355, 0.9514], ["O", 0.991, 0.1341, 0.872], ["Si", 0.493, 0.0595, 0.5908], ["O", 0.8556, 0.8701, 0.5388], ["O", 0.2702, 0.4327, 0.7705], ["N", 0.5519, 0.1646, 0.6329], ["N", 0.4274, 0.2037, 0.5651], ["O", 0.9024, 0.6356, 0.435], ["O", 0.2454, 0.5043, 0.6894]]}, "structure_after_r2scan": {"lattice_angstrom": [[8.708, 4.354, 0.0], [-4.354, 8.708, 0.0], [0.0, 0.0, 31.537]], "sites_fractional": [["Si", 0.9709, 0.9967, 0.4204], ["Si", 0.3413, 0.1095, 0.41], ["Si", 0.2043, 0.401, 0.4171], ["Si", 0.4962, 0.499, 0.412], ["Si", 0.4123, 0.8065, 0.4135], ["Si", 0.6916, 0.8975, 0.4097], ["Si", 0.6151, 0.2039, 0.4096], ["Si", 0.8998, 0.3016, 0.4106], ["Si", 0.778, 0.5953, 0.4089], ["Si", 0.065, 0.6866, 0.4276], ["C", 0.2555, 0.2537, 0.3812], ["C", 0.3595, 0.952, 0.378], ["C", 0.4464, 0.651, 0.3795], ["C", 0.5515, 0.352, 0.378], ["C", 0.6532, 0.051, 0.3768], ["C", 0.7422, 0.7489, 0.3767], ["C", 0.8471, 0.4481, 0.3778], ["C", 0.9543, 0.1469, 0.3815], ["C", 0.0473, 0.8492, 0.3882], ["C", 0.1431, 0.5507, 0.3855], ["Si", 0.1039, 0.1983, 0.3462], ["Si", 0.199, 0.8999, 0.3482], ["Si", 0.2941, 0.6015, 0.347], ["Si", 0.4015, 0.3024, 0.3442], ["Si", 0.5036, 0.0003, 0.343], ["Si", 0.5948, 0.6991, 0.3436], ["Si", 0.6993, 0.3997, 0.3434], ["Si", 0.8038, 0.0995, 0.3443], ["Si", 0.9003, 0.7998, 0.3466], ["Si", 0.0006, 0.5012, 0.346], ["C", 0.15, 0.05, 0.3106], ["C", 0.45, 0.15, 0.3106], ["C", 0.35, 0.45, 0.3106], ["C", 0.65, 0.55, 0.3106], ["C", 0.55, 0.85, 0.3106], ["C", 0.85, 0.95, 0.3106], ["C", 0.75, 0.25, 0.3106], ["C", 0.05, 0.35, 0.3106], ["C", 0.95, 0.65, 0.3106], ["C", 0.25, 0.75, 0.3106], ["Si", 0.0, 0.0, 0.2761], ["Si", 0.3, 0.1, 0.2761], ["Si", 0.2, 0.4, 0.2761], ["Si", 0.5, 0.5, 0.2761], ["Si", 0.4, 0.8, 0.2761], ["Si", 0.7, 0.9, 0.2761], ["Si", 0.6, 0.2, 0.2761], ["Si", 0.9, 0.3, 0.2761], ["Si", 0.8, 0.6, 0.2761], ["Si", 0.1, 0.7, 0.2761], ["C", 0.25, 0.25, 0.2416], ["C", 0.35, 0.95, 0.2416], ["C", 0.45, 0.65, 0.2416], ["C", 0.55, 0.35, 0.2416], ["C", 0.65, 0.05, 0.2416], ["C", 0.75, 0.75, 0.2416], ["C", 0.85, 0.45, 0.2416], ["C", 0.95, 0.15, 0.2416], ["C", 0.05, 0.85, 0.2416], ["C", 0.15, 0.55, 0.2416], ["Si", 0.1, 0.2, 0.2071], ["Si", 0.2, 0.9, 0.2071], ["Si", 0.3, 0.6, 0.2071], ["Si", 0.4, 0.3, 0.2071], ["Si", 0.5, 1.0, 0.2071], ["Si", 0.6, 0.7, 0.2071], ["Si", 0.7, 0.4, 0.2071], ["Si", 0.8, 0.1, 0.2071], ["Si", 0.9, 0.8, 0.2071], ["Si", 1.0, 0.5, 0.2071], ["C", 0.15, 0.05, 0.1726], ["C", 0.45, 0.15, 0.1726], ["C", 0.35, 0.45, 0.1726], ["C", 0.65, 0.55, 0.1726], ["C", 0.55, 0.85, 0.1726], ["C", 0.85, 0.95, 0.1726], ["C", 0.75, 0.25, 0.1726], ["C", 0.05, 0.35, 0.1726], ["C", 0.95, 0.65, 0.1726], ["C", 0.25, 0.75, 0.1726], ["Si", 0.0, 0.0, 0.1381], ["Si", 0.3, 0.1, 0.1381], ["Si", 0.2, 0.4, 0.1381], ["Si", 0.5, 0.5, 0.1381], ["Si", 0.4, 0.8, 0.1381], ["Si", 0.7, 0.9, 0.1381], ["Si", 0.6, 0.2, 0.1381], ["Si", 0.9, 0.3, 0.1381], ["Si", 0.8, 0.6, 0.1381], ["Si", 0.1, 0.7, 0.1381], ["C", 0.25, 0.25, 0.1035], ["C", 0.35, 0.95, 0.1035], ["C", 0.45, 0.65, 0.1035], ["C", 0.55, 0.35, 0.1035], ["C", 0.65, 0.05, 0.1035], ["C", 0.75, 0.75, 0.1035], ["C", 0.85, 0.45, 0.1035], ["C", 0.95, 0.15, 0.1035], ["C", 0.05, 0.85, 0.1035], ["C", 0.15, 0.55, 0.1035], ["Si", 0.1011, 0.2004, 0.0655], ["Si", 0.2032, 0.8987, 0.0689], ["Si", 0.2993, 0.5964, 0.07], ["Si", 0.3964, 0.2981, 0.0681], ["Si", 0.5007, 0.9974, 0.0696], ["Si", 0.6003, 0.6991, 0.0699], ["Si", 0.6986, 0.4028, 0.0698], ["Si", 0.8014, 0.1046, 0.0679], ["Si", 0.901, 0.8034, 0.0691], ["Si", 0.9978, 0.499, 0.068], ["C", 0.1627, 0.0491, 0.0313], ["C", 0.4499, 0.1415, 0.034], ["C", 0.3448, 0.4485, 0.0349], ["C", 0.6473, 0.5505, 0.0355], ["C", 0.5531, 0.8488, 0.035], ["C", 0.8569, 0.9595, 0.0315], ["C", 0.7454, 0.2567, 0.0338], ["C", 0.0425, 0.3477, 0.0292], ["C", 0.9454, 0.653, 0.0369], ["C", 0.251, 0.7453, 0.0377], ["Si", 0.0245, 0.985, 0.9967], ["Si", 0.3242, 0.064, 0.9944], ["Si", 0.1886, 0.4301, 0.9964], ["Si", 0.4964, 0.4979, 0.0022], ["Si", 0.4014, 0.7785, 0.0037], ["Si", 0.7046, 0.8957, 0.0022], ["Si", 0.5921, 0.2085, 0.0027], ["Si", 0.8775, 0.3261, 0.9955], ["Si", 0.7964, 0.6116, 0.003], ["Si", 0.0996, 0.6947, 0.0029], ["O", 0.5546, 0.4504, 0.509], ["O", 0.6767, 0.4418, 0.8404], ["Si", 0.3426, 0.5123, 0.6437], ["Si", 0.398, 0.4877, 0.4993], ["O", 0.1672, 0.7832, 0.6491], ["Si", 0.872, 0.2059, 0.7393], ["O", 0.4189, 0.3329, 0.8912], ["O", 0.5464, 0.0797, 0.7217], ["O", 0.1989, 0.5045, 0.6172], ["O", 0.8123, 0.0898, 0.6954], ["O", 0.7672, 0.4519, 0.6798], ["O", 0.6736, 0.9165, 0.665], ["O", 0.4372, 0.381, 0.6347], ["N", 0.3559, 0.4504, 0.4463], ["Si", 0.3843, 0.5119, 0.7365], ["O", 0.6609, 0.1636, 0.8928], ["O", 0.4798, 0.1585, 0.4364], ["O", 0.2444, 0.9092, 0.515], ["O", 0.3535, 0.9086, 0.9762], ["O", 0.0127, 0.5707, 0.6836], ["Si", 0.0958, 0.3879, 0.5995], ["Hf", 0.1066, 0.784, 0.8378], ["O", 0.2423, 0.3335, 0.9579], ["Si", 0.1757, 0.0332, 0.4904], ["Si", 0.0433, 0.1101, 0.8158], ["O", 0.5282, 0.4442, 0.7222], ["N", 0.4581, 0.1956, 0.8019], ["O", 0.1947, 0.1692, 0.5198], ["Si", 0.6916, 0.4401, 0.7259], ["O", 0.7254, 0.2867, 0.7428], ["Si", 0.005, 0.0063, 0.9062], ["O", 0.7504, 0.5577, 0.7567], ["O", 0.5813, 0.7306, 0.8179], ["O", 0.2971, 0.1394, 0.7449], ["O", 0.8408, 0.9793, 0.9177], ["Si", 0.8434, 0.9945, 0.5685], ["Si", 0.3897, 0.2917, 0.9397], ["O", 0.3068, 0.3959, 0.5316], ["O", 0.6551, 0.0558, 0.9728], ["O", 0.4188, 0.6448, 0.6245], ["Si", 0.5438, 0.2968, 0.6065], ["O", 0.0803, 0.8665, 0.893], ["Si", 0.0183, 0.7086, 0.6543], ["Hf", 0.5648, 0.2812, 0.8521], ["O", 0.6756, 0.9994, 0.5656], ["N", 0.5283, 0.3456, 0.9722], ["Si", 0.6949, 0.4514, 0.536], ["O", 0.0419, 0.3409, 0.4435], ["Si", 0.9329, 0.4264, 0.6774], ["O", 0.9725, 0.3122, 0.713], ["O", 0.182, 0.7115, 0.5546], ["O", 0.4111, 0.661, 0.7558], ["Si", 0.2418, 0.7414, 0.5004], ["Si", 0.7545, 0.113, 0.9308], ["Si", 0.6361, 0.0739, 0.6803], ["O", 0.1657, 0.228, 0.8135], ["Si", 0.2966, 0.2535, 0.7839], ["N", 0.0919, 0.6798, 0.4819], ["Hf", 0.9647, 0.6758, 0.5435], ["O", 0.3753, 0.1284, 0.9484], ["O", 0.7474, 0.7537, 0.9771], ["O", 0.5564, 0.8537, 0.4368], ["O", 0.9575, 0.6746, 0.608], ["O", 0.0185, 0.0479, 0.4712], ["O", 0.8219, 0.9433, 0.438], ["O", 0.0488, 0.8326, 0.979], ["O", 0.2947, 0.7764, 0.4474], ["O", 0.6403, 0.5482, 0.4351], ["O", 0.1939, 0.2537, 0.594], ["Hf", 0.745, 0.6127, 0.8156], ["O", 0.3808, 0.6487, 0.5104], ["O", 0.4365, 0.9172, 0.7782], ["O", 0.302, 0.7346, 0.8273], ["O", 0.0315, 0.4245, 0.5525], ["O", 0.7582, 0.2487, 0.4349], ["O", 0.972, 0.3602, 0.6317], ["O", 0.9285, 0.8212, 0.6824], ["O", 0.8355, 0.4763, 0.9753], ["O", 0.1068, 0.955, 0.8086], ["O", 0.9312, 0.6834, 0.8274], ["O", 0.9168, 0.1321, 0.5507], ["O", 0.2478, 0.0597, 0.4472], ["Si", 0.4426, 0.0729, 0.7623], ["Si", 0.8394, 0.9433, 0.6644], ["N", 0.9164, 0.1337, 0.7824], ["O", 0.0561, 0.069, 0.952], ["O", 0.4544, 0.6419, 0.9773], ["O", 0.8905, 0.9889, 0.6183], ["Si", 0.3004, 0.2465, 0.5542], ["Hf", 0.973, 0.2731, 0.5125], ["Hf", 0.2948, 0.7816, 0.6021], ["O", 0.6579, 0.3912, 0.5835], ["O", 0.7946, 0.346, 0.5106], ["O", 0.4263, 0.9342, 0.598], ["N", 0.1405, 0.5695, 0.972], ["Si", 0.4323, 0.7614, 0.7968], ["O", 0.7787, 0.5922, 0.5378], ["O", 0.8474, 0.2303, 0.9531], ["O", 0.0054, 0.1146, 0.8674], ["Si", 0.5385, 0.0506, 0.5904], ["O", 0.9031, 0.8665, 0.5426], ["O", 0.3027, 0.4139, 0.7694], ["N", 0.5942, 0.1523, 0.6342], ["N", 0.459, 0.1939, 0.5681], ["O", 0.9042, 0.6381, 0.4375], ["O", 0.2997, 0.5228, 0.6926]]}, "definitions": "The barrier for holes is the channel's valence edge less the insulator's, and that for electrons is the insulator's conduction edge less the channel's. By our own rule, the glass's valence edge passes over one filled level for every 20 anions, which in oxides usually puts it 0.2 to 0.7 eV under the highest, and with nitrogen can put it further. Its conduction edge passes over up to as many empty levels that are spread over fewer than ten atoms.", "run_times": ["r²SCAN and HSE06 on the channel's crystal in our DFT code (8 atoms): 9 s on 16 vCPUs (AMD EPYC).", "melt, quench and vibrations of the glass with PET-MAD, 6 runs (116 atoms): 3,209 to 3,481 s each on 4 vCPUs (AMD EPYC).", "r²SCAN relaxation of the glass in our DFT code, 6 runs (116 atoms): 228 to 942 s each on 16 vCPUs (AMD EPYC, Intel Xeon).", "levels of the glass in our DFT code, once with HSE06 and twice with dielectric-dependent PBE0, 6 runs (116 atoms): 462 to 1,252 s each on 16 vCPUs (AMD EPYC, Intel Xeon).", "melt and quench of the insulator on the channel with PET-MAD, 10 runs (236 atoms): 994 to 2,784 s each on 16 vCPUs (AMD EPYC).", "r²SCAN relaxation of the stack in our DFT code, 10 runs (236 atoms): 103 to 239 s each on 16 vCPUs (AMD EPYC, Intel Xeon)."]}